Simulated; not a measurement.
{"formula": "LaMg11", "space_group": "I4_1/amd", "property": "relaxed structure and formation energy", "method": {"name": "r²SCAN", "program": "dft", "known_error": "On alloys and other crystals with few anions or none in our tests, it missed measured formation enthalpies by 0.05 eV per atom and volumes by 1.5% on average. Its competing phases and elements may have used any of our builds. Put on one zero, their energies agreed within 0.13 meV per atom in nine of ten, but about one magnetic run in fifty ended in another state."}, "notes": ["A learned potential took the relaxation's first steps, and DFT finished it. No distortion of lower symmetry was looked for, except any that an order of spins or orbitals brings, so the crystal may be unstable against one.", "The hull is built from a list of measured and predicted phases of these elements, in the same method. Most of those were relaxed by a learned potential and then loosely by DFT, which in a few left the potential's cell as it was.", "The states at the Fermi level are averaged over about 0.1 eV.", "A label such as Mg1 counts that element's sites, in the structure's order.", "The formation energy is relative to double hcp La and hcp Mg.", "Our list of phases has no other structure of this formula, so none was compared."], "values": {"formation_energy_eV_per_atom": -0.049, "energy_above_hull_meV_per_atom": 26, "cohesive_energy_eV_per_atom": 1.94, "band_gap_eV": 0.0, "states_at_fermi_level_per_eV_per_atom": 0.38, "unenhanced_sommerfeld_coefficient_mJ_per_K2_per_mol_of_atoms": 0.91, "density_g_per_cm3": 2.3, "volume_Å3_per_atom": 24.48, "magnetic_order": "none", "dimensions_of_bonding": 3, "is_polar": false, "nearest_neighbours_Å": {"Mg–Mg": 2.99, "La–Mg": 3.76}, "neighbours": {"La": "22 Mg (8 at 3.76, 10 at 3.93 and 4 at 4.25 Å)", "Mg1": "12 Mg (4 at 3.21 and 8 at 3.30 Å) and 2 La at 3.93 Å", "Mg2": "10 Mg (8 at 3.00 and 2 at 3.21 Å) and 2 La at 4.25 Å", "Mg3": "10 Mg at 2.99 to 3.42 Å and 2 La at 3.76 and 3.93 Å"}, "lowest_mixture_of_other_formulas": [{"formula": "LaMg12", "space_group": "I4/mmm", "share_of_atoms": 0.774, "formation_energy_eV_per_atom": -0.069, "structure_is_from": "the Materials Project"}, {"formula": "La2Mg17", "space_group": "P6_3/mmc", "share_of_atoms": 0.226, "formation_energy_eV_per_atom": -0.093, "structure_is_from": "the Materials Project"}], "energy_above_that_mixture_meV_per_atom": 26}, "structure": {"origin_choice": 2, "cell": {"a": 12.223, "c": 7.864}, "sites": [["La", "4a", 0, 0.75, 0.125], ["Mg", "4b", 0, 0.25, 0.375], ["Mg", "8d", 0, 0, 0.5], ["Mg", "32i", 0.1223, 0.0455, 0.1773]], "relaxed_in": "r²SCAN", "before_relaxation": {"source": "a calculated one from the Alexandria database", "space_group": "I4_1/amd", "origin_choice": 2, "cell": {"a": 12.212, "c": 7.935}, "sites": [["La", "4a", 0, 0.75, 0.125], ["Mg", "4b", 0, 0.25, 0.375], ["Mg", "8d", 0, 0, 0.5], ["Mg", "32i", 0.1219, 0.045, 0.1761]]}}, "notes_on_the_results": {"notes": ["The relaxed crystal is itself among the listed phases, one built by analogy with a form of LaZn₁₁.", "No lower state came from starting with parallel or opposed spins."]}, "run_times": {"relaxation_and_ground_state": ["The learned potential PET-MAD, first guess at the structure, which DFT may not use (24 atoms): 12 s on 4 vCPUs (AMD EPYC).", "r²SCAN single point, 3 runs (24 atoms): from 25 s (81 k-points, light settings) to 30 s (3×3×3 k-mesh, spin-polarised) on 4 vCPUs (Intel Xeon), summing to 80 s.", "r²SCAN single point, 5 runs: from 7 s (24 atoms, 160 k-points) to 59 s (48 atoms, 48 k-points, spin-polarised, light settings) on 16 vCPUs, summing to 1.8 min.", "r²SCAN relaxation, 2 runs (24 atoms, 4 steps): 13 s (81 k-points) and 13 s (160 k-points) on 16 vCPUs (AMD EPYC).", "r²SCAN single point with band energies (24 atoms, 96 k-points, bands at 50 k-points): 11 s on 16 vCPUs (AMD EPYC).", "Together these used 45 vCPU-minutes."]}}